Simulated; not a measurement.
{"what": "The passage of one Na atom through monolayer 1H-MoS₂ with one S vacancy in the upper face.", "series": ["Metals through monolayer 1H-MoS₂ with one S vacancy in the upper face (the metal changes)", "Na through monolayer 1H-MoS₂ with one S vacancy in the upper face, under biaxial tension (the strain changes)", "Na through openings in monolayer 1H-MoS₂ (the opening changes)", "Na through sheets with one chalcogen vacancy in the upper face (the sheet changes)"], "method": "Plane-wave PAW DFT in our DFT code, with a smooth cutoff about 450 eV, Gaussian smearing of 0.01 eV, a dipole correction and a search for lower electronic states at each minimum and top. Structures, and every value that names no other method, are from r²SCAN+rVV10 on Γ alone, at its own lattice constant. The values of HSE06+rVV10, rev-vdW-DF2, RPBE are single points at those structures, and not their own minima or saddles. HSE06's rVV10 has our DFT code's own fitted damping. RPBE has no dispersion. Each value under energies includes the change that r²SCAN+rVV10 gave on a Γ-centred 3×3 k-mesh. The periodic cell is neutral, with one guest, and the sheet free-standing, with no substrate, metal film or field. Energies are static, with no zero-point or thermal terms, and with collinear spin and no spin–orbit coupling.", "search": "The learned potential PET-MAD-S 1.6 proposed the structures: it dropped the atom on up to ten spots of each face (or of one, where they're alike) and put it at 16 random places in the sheet, all within 2.4 Å of the defect's middle, and relaxed 13 ways through, of which 3 had their minima relaxed in DFT. The minima and tops given here were then relaxed in r²SCAN+rVV10, with every atom free and the cell fixed, the tops by a climbing elastic band. The atom was also dropped into the widest channel in r²SCAN+rVV10 itself. The path is the lowest over all those hops, which may be joined through copies by symmetry. Hops that looked far lower than the highest weren't climbed. No path was tried on which the atom stays behind in place of one of the sheet's, so a lower route may exist.", "lab_check": "The barriers are unchecked, as we found no measured one for a metal's passage through a known opening. Against related measurements, mostly on supported sheets or bulk crystals, r²SCAN+rVV10 missed two of our marks. Taking a top under the free atom's energy plus 0.3 eV as passable, it gave 4 of 5 reported outcomes (3 of them inferred with DFT's help), but not the only one that was blocked, Au at bilayer silica. For K on graphene it gave a binding 46% (0.46 eV) stronger, and a height just over 7% lower, than those on graphite, against marks of 25% and 7%. It met our marks on 6 bond lengths in graphene's holes (1.2% off on average; 4 are EXAFS fits of N-doped carbon powders) and on adatoms' sites and magnetism (5 of 6 right, but not Co's site).", "known_errors": "The search can miss a lower path or minimum. A second one, with other random starts and twice the effort, moved 5 of 58 random cases' barriers by over 0.1 eV: one down by 0.4 eV (53%), and four up by 8 to 14%. Another learned potential led DFT to a barrier over 0.1 eV lower in 2 of 27 (by 4 to 5%), and to such a deeper minimum in 1 of 28 (by 7% of its binding). Cells about twice as large moved 10 barriers by 0.05 eV on average (1.5% of their mean, but 45% of the smallest), and their binding energies by up to 7%, though the cases that depend most on the k-mesh weren't among them. In 4 cases VASP, on the same structures, differed by up to 0.02 eV in the barrier (at most 8%) and up to 0.13 eV in the binding energy (29% of that one).", "definitions": "A minimum counts if the guest has pulled none of the sheet's atoms from its place and lies within 3.2 Å of the defect's axis, or else only where no other was found. A landing is the lowest such one that an atom dropped from that side relaxed into, which can lie within the sheet, or at which the proposed paths stopped at over 2.1 Å from the middle on that side, if the way from there has the same top. A barrier is the path's top over that landing, so it leaves out the energy to get away again afterwards. The binding energy is the free atom's and the empty sheet's, less that of the deepest minimum that counts, which needn't lie on the path. A height is over the sheet's middle plane, as that lies about the atom. The solid metal is bcc Na.", "empty_sheet": {"cell": "Mo27S53", "unstrained_lattice_constant_A": 3.172, "faces_are_alike": false, "widest_straight_channel_radius_to_the_nuclei_A": 1.76, "cell_moment_muB": {"r²SCAN+rVV10": 0.0, "HSE06+rVV10": 0.0, "rev-vdW-DF2": 0.0, "RPBE": 0.0}, "highest_filled_and_lowest_empty_level_from_the_upper_vacuum_eV": {"r²SCAN+rVV10": [-6.08, -4.83], "HSE06+rVV10": [-6.37, -4.65]}, "about": "This is the lowest form that was found from starts near the plain cut. One whose atoms have hopped to other sites could be lower.", "largest_move_as_the_opening_relaxed_A": 0.1}, "free_atom_moment_muB": {"r²SCAN+rVV10": 1.0, "HSE06+rVV10": 1.0, "rev-vdW-DF2": 1.0, "RPBE": 1.0}, "energies": {"barrier_from_above_eV": {"r²SCAN+rVV10": 7.7, "HSE06+rVV10": 7.48, "rev-vdW-DF2": 7.5, "RPBE": 7.69}, "barrier_from_below_eV": {"r²SCAN+rVV10": 7.42, "HSE06+rVV10": 7.19, "rev-vdW-DF2": 7.2, "RPBE": 7.35}, "binding_energy_eV": {"r²SCAN+rVV10": 2.54, "HSE06+rVV10": 2.63, "rev-vdW-DF2": 2.19, "RPBE": 1.96}, "top_over_the_free_atom_eV": {"r²SCAN+rVV10": 5.16, "HSE06+rVV10": 4.85, "rev-vdW-DF2": 5.31, "RPBE": 5.73}, "deepest_minimum_over_the_solid_metal_eV": {"r²SCAN+rVV10": -1.41}, "top_over_the_solid_metal_eV": {"r²SCAN+rVV10": 6.29}, "deepest_minimum_over_an_adatom_on_the_perfect_sheet_eV": {"r²SCAN+rVV10": -1.05, "HSE06+rVV10": -1.16, "rev-vdW-DF2": -1.01, "RPBE": -1.09}, "top_over_an_adatom_on_the_perfect_sheet_eV": {"r²SCAN+rVV10": 6.65, "HSE06+rVV10": 6.32, "rev-vdW-DF2": 6.5, "RPBE": 6.6}}, "agreement": {"barrier_from_above": "The 4 functionals span 0.22 eV (3% of r²SCAN+rVV10's value), and agree on the sign.", "binding_energy": "The 4 functionals span 0.67 eV (26% of r²SCAN+rVV10's value), and agree on the sign.", "top_over_the_free_atom": "The 4 functionals span 0.88 eV (17% of r²SCAN+rVV10's value), and agree on the sign."}, "rates": {"about": "log₁₀ of the passages a second of an atom at the upper landing, by Arrhenius's law with an assumed, and not calculated, attempt frequency of 10¹³ per second. It leaves out getting away on the far side, and the atom's leaving by easier ways.", "at_100_C": {"r²SCAN+rVV10": -91.0, "HSE06+rVV10": -88.0, "rev-vdW-DF2": -88.3, "RPBE": -90.9, "spread_in_decades": 3.0}, "at_400_C": {"r²SCAN+rVV10": -44.6, "HSE06+rVV10": -43.0, "rev-vdW-DF2": -43.2, "RPBE": -44.6, "spread_in_decades": 1.6}}, "landing_from_above": {"height_A": 2.78, "nearest_neighbours_A": {"S": [3.13, 3.13], "Mo": [3.3, 3.3, 3.37]}, "guest_hirshfeld_moment_muB": 0.01, "guest_bader_charge_e": 0.89, "largest_move_of_a_sheet_atom_A": 0.08, "cell_moment_muB": {"r²SCAN+rVV10": 1.0, "HSE06+rVV10": 1.0, "rev-vdW-DF2": 1.0, "RPBE": 1.0}, "highest_filled_and_lowest_empty_level_from_the_upper_vacuum_eV": {"r²SCAN+rVV10": [-4.88, -4.32], "HSE06+rVV10": [-5.3, -4.14]}}, "landing_from_below": {"height_A": -3.57, "nearest_neighbours_A": {"S": [2.73, 2.75, 2.77]}, "guest_hirshfeld_moment_muB": 0.0, "guest_bader_charge_e": 0.91, "largest_move_of_a_sheet_atom_A": 0.08, "cell_moment_muB": {"r²SCAN+rVV10": 1.0, "HSE06+rVV10": 1.0, "rev-vdW-DF2": 1.0, "RPBE": 1.0}, "highest_filled_and_lowest_empty_level_from_the_upper_vacuum_eV": {"r²SCAN+rVV10": [-5.28, -4.68], "HSE06+rVV10": [-5.76, -4.47]}}, "top_of_the_path": {"height_A": -0.62, "nearest_neighbours_A": {"S": [2.35, 2.68, 2.68], "Mo": [2.42, 2.78, 2.78, 3.36, 3.37]}, "guest_hirshfeld_moment_muB": 0.01, "guest_bader_charge_e": 0.76, "sheet_bonds_opened": ["Mo–S from 2.37 to 4.72 Å"], "sheet_bonds_made": ["Mo–S from 4.06 to 2.49 Å", "Mo–S from 4.00 to 2.51 Å"], "largest_move_of_a_sheet_atom_A": 1.6, "cell_moment_muB": {"r²SCAN+rVV10": 1.0, "HSE06+rVV10": 1.0, "rev-vdW-DF2": 1.0, "RPBE": 1.0}, "highest_filled_and_lowest_empty_level_from_the_upper_vacuum_eV": {"r²SCAN+rVV10": [-5.63, -5.13], "HSE06+rVV10": [-5.88, -4.98]}, "energy_of_bending_the_sheet_alone_eV": 6.13}, "path": {"about": "From above to below, in r²SCAN+rVV10, without the finer mesh. Energies count from the landing from above, and the images' include the smearing's entropy.", "steps": [{"minimum_eV": 0.0, "height_A": 2.78, "nearest_neighbours_A": {"S": [3.13, 3.13], "Mo": [3.3, 3.3, 3.37]}}, {"hop": "climbed", "top_eV": 7.65, "images_height_A": [2.78, 2.26, 1.86, 0.69, -0.62, -1.9, -2.95, -3.44, -3.57], "images_eV": [0.0, 1.75, 4.59, 6.52, 7.65, 6.72, 5.19, 3.08, 0.28], "images_cell_moment_muB": [1.0, 1.0, 1.0, 1.0, 1.0, 1.0, 1.0, 1.0, 1.0]}, {"minimum_eV": 0.28, "height_A": -3.57, "nearest_neighbours_A": {"S": [2.73, 2.75, 2.77]}}], "crosses_this_far_from_the_axis_A": 1.1, "higher_paths_tops_eV": [8.71, 9.0]}, "structures": {"about": "Cartesian positions in Å, from r²SCAN+rVV10, of the guest and of 24 of the sheet's atoms about its way.", "cell": [[14.276, 8.242, 0.0], [-14.276, 8.242, 0.0], [0.0, 0.0, 17.0]], "empty": ["Mo 3.14 -1.81 -0.03", "Mo 1.53 0.89 -0.08", "S 3.08 0.00 1.52", "S 3.16 0.02 -1.60", "Mo 4.74 0.92 0.00", "Mo -1.53 0.89 -0.08", "S 0.00 0.00 -1.65", "Mo -3.16 3.65 0.00", "S -1.54 2.67 1.52", "S -1.60 2.73 -1.60", "Mo 0.00 3.63 -0.03", "S 1.54 2.66 1.52", "S 1.60 2.73 -1.60", "Mo 3.16 3.65 0.00", "S 4.75 2.74 1.57", "S 4.76 2.75 -1.54", "Mo -3.14 -1.81 -0.03", "S -1.54 -2.66 1.52", "S -1.56 -2.75 -1.60", "Mo 0.00 -1.77 -0.08", "S 1.54 -2.66 1.52", "S 1.56 -2.75 -1.60", "S -3.08 0.00 1.52", "S -3.16 0.02 -1.60"], "landing_from_above": ["Na 0.00 0.19 2.67", "Mo 3.16 -1.82 -0.04", "Mo 1.60 0.87 -0.13", "S 3.10 -0.01 1.52", "S 3.21 0.00 -1.63", "Mo 4.75 0.91 0.00", "Mo -1.60 0.87 -0.13", "S 0.00 0.01 -1.67", "Mo -3.17 3.65 0.00", "S -1.55 2.64 1.50", "S -1.59 2.76 -1.61", "Mo 0.00 3.64 -0.03", "S 1.55 2.64 1.50", "S 1.59 2.76 -1.61", "Mo 3.17 3.65 0.00", "S 4.75 2.73 1.56", "S 4.76 2.75 -1.55", "Mo -3.16 -1.82 -0.04", "S -1.55 -2.64 1.53", "S -1.57 -2.75 -1.59", "Mo 0.00 -1.75 -0.08", "S 1.55 -2.64 1.53", "S 1.57 -2.75 -1.59", "S -3.10 -0.01 1.52", "S -3.21 0.00 -1.63"], "landing_from_below": ["Na 1.59 0.94 -3.65", "Mo 3.16 -1.83 -0.04", "Mo 1.60 0.87 -0.12", "S 3.10 -0.01 1.51", "S 3.22 -0.01 -1.62", "Mo 4.76 0.91 -0.01", "Mo -1.60 0.87 -0.12", "S -0.02 0.00 -1.65", "Mo -3.17 3.65 -0.01", "S -1.56 2.65 1.50", "S -1.60 2.76 -1.60", "Mo -0.01 3.64 -0.03", "S 1.55 2.65 1.49", "S 1.59 2.78 -1.60", "Mo 3.17 3.65 -0.01", "S 4.75 2.73 1.56", "S 4.77 2.75 -1.55", "Mo -3.16 -1.82 -0.03", "S -1.55 -2.65 1.53", "S -1.57 -2.75 -1.59", "Mo 0.00 -1.77 -0.07", "S 1.55 -2.65 1.52", "S 1.57 -2.75 -1.59", "S -3.10 -0.01 1.52", "S -3.21 0.00 -1.62"], "top_of_the_path": ["Na 0.95 0.55 -0.74", "Mo 3.20 -1.84 -0.02", "Mo 2.91 1.68 0.13", "S 3.35 -0.10 1.64", "S 3.44 -0.03 -1.53", "Mo 5.13 0.66 0.10", "Mo -1.81 0.69 -0.38", "S -0.65 -0.37 -2.20", "Mo -3.12 3.58 -0.04", "S -1.50 2.43 1.35", "S -1.55 2.72 -1.67", "Mo 0.01 3.69 -0.02", "S 1.59 2.95 1.64", "S 1.70 2.99 -1.54", "Mo 3.13 4.11 0.10", "S 4.64 2.68 1.61", "S 4.65 2.69 -1.37", "Mo -3.31 -1.91 -0.15", "S -1.67 -2.67 1.40", "S -1.83 -2.97 -1.77", "Mo -0.31 -1.91 -0.38", "S 1.35 -2.51 1.35", "S 1.58 -2.70 -1.67", "S -3.15 -0.11 1.40", "S -3.49 -0.10 -1.77"]}, "run_times": ["relaxation with r²SCAN+rVV10 in our DFT code (3 atoms): 6 s on 8 vCPUs (AMD EPYC).", "starting structures, relaxed by the learned potential PET-MAD-S 1.6 (80 atoms): 50 s on 4 vCPUs (AMD EPYC).", "r²SCAN+rVV10 relaxations in our DFT code, with searches for lower electronic states, 22 runs (80 to 81 atoms): 90 to 267 s each on 16 vCPUs (AMD EPYC, Intel Xeon).", "a search for resting places and paths, by the learned potential PET-MAD-S 1.6 (81 atoms): 1,021 s on 8 vCPUs (AMD EPYC).", "r²SCAN+rVV10 climbing elastic band in our DFT code, with a search for lower electronic states at its top, 3 runs (81 atoms): 648 to 2,447 s each on 16 vCPUs (AMD EPYC).", "single points in our DFT code, with searches for lower electronic states, by r²SCAN+rVV10, rev-vdW-DF2, RPBE, 5 runs (1 to 81 atoms): 30 to 719 s each on 16 vCPUs (AMD EPYC).", "HSE06+rVV10 single point in our DFT code, started from r²SCAN+rVV10's, with searches for lower electronic states, 5 runs (1 to 81 atoms): 17 to 69 s each on one H200.", "single points in our DFT code, with searches for lower electronic states, by r²SCAN+rVV10 (80 atoms): 385 s on 16 vCPUs (AMD EPYC).", "r²SCAN+rVV10 relaxation of the solid metal in our DFT code (1 atoms): 9 s on 8 vCPUs (AMD EPYC)."]}